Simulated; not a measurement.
{"material": "GaN, as a (0001) film at 0% biaxial strain", "wanted": "its permittivity, stiffness and piezoelectric constants", "series": ["Wurtzites, in a cell of 48 formula units, as a film at 0% strain: the host changes", "GaN, in a cell of 48 formula units, as a film: the strain changes"], "method": "Plane-wave PAW DFT in our DFT code, at 0 K, in a neutral periodic cell of 48 formula units, Ga48N48, with a smooth cutoff centred at 570 eV (510 in HSE06). Structures were searched with the learned potential PET-MAD, and relaxed on the forces of r²SCAN+rVV10. The film is a bulk cell with no surfaces, whose plane is held at this strain from the same composition's stress-free wurtzite phase (positive is tensile). Its height is free. Values in r²SCAN, PBEsol and LDA are each relaxed again in that functional, on its own lattice. Gaps are between the last filled and the first empty level on four k-points that include Γ, after a search for lower electronic states, and HSE06's are on the r²SCAN+rVV10 structures. Optical permittivities and Born charges are by perturbation theory, on k-points that our DFT code refines. The ions' harmonic response, the stiffness and the Berry phases are by finite differences on a shifted 2×2×2 k-mesh.", "definitions": "Permittivities are relative and at fixed strain, stiffnesses are at fixed field, and piezoelectric constants are the proper ones. All are those of one domain, with no part from moving walls, hopping defects or a change of phase. Axis 3 is c, from a cation to the anion that it bonds along c, and the tensors are averaged about it. d33f = e33/C33 and e31f = e31 − e33·C13/C33 are a clamped film's, kt² = e33²/(e33² + ε₀·ε33·C33), and the sound speed is the longitudinal one at open circuit. Stiffnesses are the slopes of the stress in the strained state, and C13 is that of σ3. The effective polar frequency is that at which one vibration with all the Born charges' strength would give the ions' part of the permittivity. The shifts are means along axis 3, for a field or a strain along it, and linearity is tested only there. Coordinations are Hoppe's effective ones.", "known_errors": ["Mean errors of r²SCAN+rVV10 against measurements at room temperature, with marks that were set beforehand: undoped wurtzites' stiffness, 5% on 15 values (mark 10%); undoped wurtzites' piezoelectric constants, 17% on 6 values (mark 20%); undoped wurtzites' static permittivity, 8% on 5 values (mark 15%); d33 in wurtzite alloys other than AlScN, 57% on 4 values (mark 30%), which misses; their gain in d33, 37% on 6 changes with doping (mark 50%); wurtzites' optical permittivity, 12% on 11 values (mark 10%) and 37% on 5 changes with doping (mark 50%), which misses.", "For GaN alone, the sizes were off by these amounts: static permittivity +0 to +1% (2 values); stiffness −2 to +5% (5 values); optical permittivity +1% (1 value).", "Most alloys' measured values are films' or resonators', and laboratories differ by up to about half, so that error may not all be the method's. Strained films, GaN's piezoelectric constants and hosts other than AlN, GaN and ZnO weren't checked against measurements.", "Against denser k-meshes, in three alloys, the semilocal permittivities, stiffnesses and e33 moved by 0.2% at most, and the shears' e by under 2%.", "In 8 polar cells VASP, along our DFT code's patterns of shifts, differed on average by 12.6% in the ions' part of ε33, 1.2% in e33 and 0.3% in C33.", "In 12 nitride alloys, the standard deviation between two or three quasi-random arrangements was 0 to 8% in e33, 1 to 12% in d33f and 0 to 5% in ε33."], "phases": {"wurtzite": {"static_permittivity_33": {"r²SCAN+rVV10": 10.54, "r²SCAN": 10.63, "PBEsol": 11.19, "LDA": 10.7}, "static_permittivity_11": {"r²SCAN+rVV10": 9.54, "r²SCAN": 9.61, "PBEsol": 10.11, "LDA": 9.71}, "optical_permittivity_33": {"r²SCAN+rVV10": 5.54, "r²SCAN": 5.53, "PBEsol": 6.03, "LDA": 5.82}, "optical_permittivity_11": {"r²SCAN+rVV10": 5.38, "r²SCAN": 5.37, "PBEsol": 5.84, "LDA": 5.64}, "e33_C_per_m2": {"r²SCAN+rVV10": 0.79, "r²SCAN": 0.73, "PBEsol": 0.75, "LDA": 0.81}, "e31_C_per_m2": {"r²SCAN+rVV10": -0.44, "r²SCAN": -0.41, "PBEsol": -0.43, "LDA": -0.47}, "e15_C_per_m2": {"r²SCAN+rVV10": -0.31, "r²SCAN": -0.28, "PBEsol": -0.29, "LDA": -0.32}, "d33f_pm_per_V": {"r²SCAN+rVV10": 1.96, "r²SCAN": 1.82, "PBEsol": 1.96, "LDA": 1.98}, "e31f_C_per_m2": {"r²SCAN+rVV10": -0.63, "r²SCAN": -0.58, "PBEsol": -0.61, "LDA": -0.66}, "thickness_coupling_kt2_percent": {"r²SCAN+rVV10": 1.6, "r²SCAN": 1.4, "PBEsol": 1.5, "LDA": 1.7}, "C33_GPa": {"r²SCAN+rVV10": 404, "r²SCAN": 399, "PBEsol": 382, "LDA": 409}, "C11_GPa": {"r²SCAN+rVV10": 365, "r²SCAN": 362, "PBEsol": 344, "LDA": 366}, "C12_GPa": {"r²SCAN+rVV10": 137, "r²SCAN": 132, "PBEsol": 128, "LDA": 138}, "C13_GPa": {"r²SCAN+rVV10": 98, "r²SCAN": 95, "PBEsol": 93, "LDA": 100}, "C44_GPa": {"r²SCAN+rVV10": 97, "r²SCAN": 98, "PBEsol": 91, "LDA": 96}, "sound_speed_along_c_km_per_s": {"r²SCAN+rVV10": 8.17, "r²SCAN": 8.14, "PBEsol": 7.96, "LDA": 8.13}, "gap_eV": {"r²SCAN+rVV10": 2.37, "r²SCAN": 2.36, "PBEsol": 1.89, "LDA": 2.13, "HSE06": 3.26}, "lattice_constants_A": {"r²SCAN+rVV10": [3.177, 5.174], "r²SCAN": [3.184, 5.185], "PBEsol": [3.183, 5.186], "LDA": [3.153, 5.141]}, "what_explains_them_in_r²SCAN+rVV10": {"c_over_a": 1.629, "mean_u": 0.3767, "least_and_most_buckling_of_a_column_A": [0.64, 0.64], "volume_per_cation_site_A3": 22.61, "density_g_per_cm3": 6.149, "by_element": {"Ga": {"coordination": 4.0, "bond_A": 1.944, "bader_charge_e": 1.67, "born_charge_11_33_e": [2.63, 2.77], "shift_against_N_pm_per_MV_per_cm": 0.23, "shift_against_N_pm_per_percent_of_strain": 0.85}, "N": {"coordination": 4.0, "bond_A": 1.944, "bader_charge_e": -1.67, "born_charge_11_33_e": [-2.63, -2.77]}}, "mean_stress_in_the_plane_GPa": 0.0, "effective_polar_frequency_11_33_per_cm": [557, 534], "ions'_part_of_the_permittivity_33": {"linear": 5.0, "between fields of ±1 MV/cm": 5.0}, "with_the_ions_clamped": {"e33_C_per_m2": -0.87, "C33_GPa": 466}, "ions'_part_of_e33_C_per_m2": {"linear": 1.66, "between strains of ±0.5%": 1.66}}}}, "changes": {"from": "GaN, stress-free", "the wurtzite phase's static permittivity along c": {"r²SCAN+rVV10": 0.0, "r²SCAN": 0.0, "PBEsol": 0.0, "LDA": 0.0, "methods_agree_on_the_sign": "too close to tell"}, "the wurtzite phase's e33, in C/m²": {"r²SCAN+rVV10": 0.0, "r²SCAN": 0.0, "PBEsol": 0.0, "LDA": 0.0, "methods_agree_on_the_sign": "too close to tell"}, "the wurtzite phase's d33 with its plane clamped, in pm/V": {"r²SCAN+rVV10": 0.0, "r²SCAN": 0.0, "PBEsol": 0.0, "LDA": 0.0, "methods_agree_on_the_sign": "too close to tell"}, "the wurtzite phase's thickness coupling kt², in %": {"r²SCAN+rVV10": 0.0, "r²SCAN": 0.0, "PBEsol": 0.0, "LDA": 0.0, "methods_agree_on_the_sign": "too close to tell"}, "the wurtzite phase's C33, in GPa": {"r²SCAN+rVV10": 0, "r²SCAN": 0, "PBEsol": 0, "LDA": 0, "methods_agree_on_the_sign": "too close to tell"}}, "r²SCAN+rVV10_structure_of_the_wurtzite_phase": {"cell_A": [[9.53, 0.0, 0.0], [0.0, 11.005, 0.0], [0.0, 0.0, 10.348]], "fractional_positions": {"Ga": "0.0000 0.0000 0.0000; 0.1667 0.2500 0.0000; 0.0000 0.1667 0.2500; 0.1667 0.4167 0.2500; 0.0000 0.0000 0.5000; 0.1667 0.2500 0.5000; 0.0000 0.1667 0.7500; 0.1667 0.4167 0.7500; 0.0000 0.5000 0.0000; 0.1667 0.7500 0.0000; 0.0000 0.6667 0.2500; 0.1667 0.9167 0.2500; 0.0000 0.5000 0.5000; 0.1667 0.7500 0.5000; 0.0000 0.6667 0.7500; 0.1667 0.9167 0.7500; 0.3333 0.0000 0.0000; 0.5000 0.2500 0.0000; 0.3333 0.1667 0.2500; 0.5000 0.4167 0.2500; 0.3333 0.0000 0.5000; 0.5000 0.2500 0.5000; 0.3333 0.1667 0.7500; 0.5000 0.4167 0.7500; 0.3333 0.5000 0.0000; 0.5000 0.7500 0.0000; 0.3333 0.6667 0.2500; 0.5000 0.9167 0.2500; 0.3333 0.5000 0.5000; 0.5000 0.7500 0.5000; 0.3333 0.6667 0.7500; 0.5000 0.9167 0.7500; 0.6667 0.0000 0.0000; 0.8333 0.2500 0.0000; 0.6667 0.1667 0.2500; 0.8333 0.4167 0.2500; 0.6667 0.0000 0.5000; 0.8333 0.2500 0.5000; 0.6667 0.1667 0.7500; 0.8333 0.4167 0.7500; 0.6667 0.5000 0.0000; 0.8333 0.7500 0.0000; 0.6667 0.6667 0.2500; 0.8333 0.9167 0.2500; 0.6667 0.5000 0.5000; 0.8333 0.7500 0.5000; 0.6667 0.6667 0.7500; 0.8333 0.9167 0.7500", "N": "0.0000 0.0000 0.1884; 0.1667 0.2500 0.1884; 0.0000 0.1667 0.4384; 0.1667 0.4167 0.4384; 0.0000 0.0000 0.6884; 0.1667 0.2500 0.6884; 0.0000 0.1667 0.9384; 0.1667 0.4167 0.9384; 0.0000 0.5000 0.1884; 0.1667 0.7500 0.1884; 0.0000 0.6667 0.4384; 0.1667 0.9167 0.4384; 0.0000 0.5000 0.6884; 0.1667 0.7500 0.6884; 0.0000 0.6667 0.9384; 0.1667 0.9167 0.9384; 0.3333 0.0000 0.1884; 0.5000 0.2500 0.1884; 0.3333 0.1667 0.4384; 0.5000 0.4167 0.4384; 0.3333 0.0000 0.6884; 0.5000 0.2500 0.6884; 0.3333 0.1667 0.9384; 0.5000 0.4167 0.9384; 0.3333 0.5000 0.1884; 0.5000 0.7500 0.1884; 0.3333 0.6667 0.4384; 0.5000 0.9167 0.4384; 0.3333 0.5000 0.6884; 0.5000 0.7500 0.6884; 0.3333 0.6667 0.9384; 0.5000 0.9167 0.9384; 0.6667 0.0000 0.1884; 0.8333 0.2500 0.1884; 0.6667 0.1667 0.4384; 0.8333 0.4167 0.4384; 0.6667 0.0000 0.6884; 0.8333 0.2500 0.6884; 0.6667 0.1667 0.9384; 0.8333 0.4167 0.9384; 0.6667 0.5000 0.1884; 0.8333 0.7500 0.1884; 0.6667 0.6667 0.4384; 0.8333 0.9167 0.4384; 0.6667 0.5000 0.6884; 0.8333 0.7500 0.6884; 0.6667 0.6667 0.9384; 0.8333 0.9167 0.9384"}}, "run_times": ["one phase's search with PET-MAD, and its r²SCAN+rVV10 relaxations in our DFT code (96 atoms): 48 s on 4 vCPUs (AMD EPYC).", "one phase's r²SCAN+rVV10 relaxations in our DFT code as a clamped film, with starts and steps from PET-MAD (96 atoms): 58 s on 4 vCPUs (AMD EPYC).", "r²SCAN+rVV10 relaxations and responses to fields and strains, for 1 phase, in our DFT code (96 atoms): 93 s on one H200.", "the phases relaxed again in r²SCAN, in our DFT code, with steps from PET-MAD (96 atoms): 94 s on 4 vCPUs (AMD EPYC).", "r²SCAN relaxations and responses to fields and strains, for 1 phase, in our DFT code (96 atoms): 61 s on one H200.", "the phases relaxed again in PBEsol, in our DFT code, with steps from PET-MAD (96 atoms): 60 s on 4 vCPUs (AMD EPYC).", "PBEsol relaxations and responses to fields and strains, for 1 phase, in our DFT code (96 atoms): 54 s on one H100.", "the phases relaxed again in LDA, in our DFT code, with steps from PET-MAD (96 atoms): 63 s on 4 vCPUs (AMD EPYC).", "LDA relaxations and responses to fields and strains, for 1 phase, in our DFT code (96 atoms): 45 s on one H200.", "HSE06 single points in our DFT code, with a search for lower electronic states (96 atoms): 13 s on one H200."]}